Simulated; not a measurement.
{"formula": "CuSn2As3", "space_group": "Cc", "property": "band gap", "method": {"name": "HSE06, without phonons or spin–orbit coupling, but for the values that name the coupling", "program": "dft", "known_error": "In our tests HSE06 closed several narrow gaps, of up to 0.3 eV, and an optical one of 0.75 eV. A zero can also be false where the real crystal has a lower symmetry."}, "caution": "The crystal's structure or ground state is in some doubt; see the notes after the results.", "structure": {"cell": {"a": 7.182, "b": 12.439, "c": 7.197, "beta": 109.65}, "sites": [["Cu", "4a", 0, 0.0806, 0], ["Sn", "4a", 0.0051, 0.2447, 0.5132], ["Sn", "4a", 0.0246, 0.418, 0.0144], ["As", "4a", 0.353, 0.0829, 0.1248], ["As", "4a", 0.3941, 0.2626, 0.623], ["As", "4a", 0.4086, 0.4317, 0.1547]], "relaxed_in": "r²SCAN+rVV10", "starting_structure": "a calculated one from the Alexandria database"}, "values": {"band_gap_eV": 0.0, "band_gap_with_spin_orbit_eV": 0.0}, "ground_state": {"method": "r²SCAN+rVV10", "program": "dft", "energy_above_hull_meV_per_atom": 0, "band_gap_eV": 0.0, "band_gap_with_spin_orbit_eV": 0.0, "magnetic_order": "none"}, "notes_on_the_results": {"notes": ["The bands touch, cross or nearly do, so any gap is under 0.05 eV.", "The band edges aren't followed once the gap has closed, so how far the bands overlap or have crossed is unknown.", "When HSE06 is made self-consistent with spin–orbit coupling, any gap is still under 0.05 eV.", "The remaining notes are on the crystal's structure and ground state.", "The ground state's bands, in r²SCAN+rVV10, touch or overlap only slightly, and that functional can close a real gap."]}, "run_times": {"this_property": ["HSE06 single point with band energies (12 atoms, 63 k-points, bands at 6 k-points): 84 s on 16 vCPUs (AMD EPYC).", "HSE06+SOC single point with band energies (12 atoms, 63 k-points, bands at 3 k-points): 8.2 min on 32 vCPUs (AMD EPYC).", "Together these used 4.8 vCPU-hours."]}}